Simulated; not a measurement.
{"formula": "ZrO", "space_group": "P-62m", "property": "core-level shift in X-ray photoemission", "of": {"line": "O 1s", "reference": "IrO₂, in space group 136"}, "method": {"name": "r²SCAN without spin–orbit coupling, with a core electron taken out of one atom in a supercell of 54 atoms, and the valence electrons relaxed (ΔSCF). Our own script subtracts the reference crystal's result", "program": "VASP 6.6.1", "known_error": "In our tests on 43 lines of metals it missed the measured shifts by 0.3 eV on average, and Pd's and Pt's in intermetallics were about 0.6 too high."}, "notes": ["A positive shift is a higher binding energy than the reference's. The initial-state part is from the level's depth in the ground state, and the screening part is positive where the hole is screened less well than in the reference. Satellites, vibrations and surfaces are left out.", "The level's depth is from the crystal's own cell, and the screening part from two runs of the supercell with the same settings, with the hole and without. There the hole's atom is a species of its own, and the others may have softer PAW files.", "The reference was calculated at its measured structure."], "caution": "Some of these results are doubtful; see the notes after them.", "values": {"binding_energy_from_the_fermi_level_eV": 531.88, "binding_energy_shift_eV": 1.88, "initial_state_part_eV": 1.21, "screening_part_eV": 0.67, "counted_from": "the Fermi level", "reference_counted_from": "the Fermi level"}, "structure": {"cell": {"a": 5.283, "c": 3.195}, "sites": [["Zr", "1a", 0, 0, 0], ["Zr", "2d", "1/3", "2/3", 0.5], ["O", "3f", 0.4058, 0, 0]], "relaxed_in": "r²SCAN", "starting_structure": "a calculated one from the Materials Cloud three-dimensional crystals database, as copied in the data set Massive Atomic Diversity"}, "ground_state": {"method": "r²SCAN", "program": "our DFT code", "energy_above_hull_meV_per_atom": 0, "magnetic_order": "none"}, "notes_on_the_results": {"notes": ["The crystal has too few states at the Fermi level to take the hole's electron, so the supercell is left charged, with no correction for that. The energies may be too low by 0.1 to 0.3 eV.", "The remaining notes are on the crystal's structure and ground state.", "The ground state's bands, in r²SCAN, touch or overlap only slightly, and that functional can close a real gap."]}, "run_times": {"this_property": ["VASP, r²SCAN ground state with its core levels, 2 runs (6 atoms): 35 s (1,600 k-points) and 61 s (1,408 k-points) on 16 vCPUs (AMD EPYC).", "VASP, r²SCAN ΔSCF core-level binding energy from a ground state and a core-hole run, 3 runs: from 8.9 min to 19 min (both of those: 54 atoms, 4×4×4 k-mesh) on 16 vCPUs, summing to 42 min.", "Together these used 12 vCPU-hours.", "Its runs, timed or not, include those on its reference."]}}